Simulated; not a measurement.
{"formula": "Ho2ZnS4", "space_group": "Pnma", "property": "orbital make-up of the electronic states", "method": {"name": "r²SCAN, with Löwdin's projections of the states", "program": "our DFT code", "known_error": "In our tests on 61 crystals, our DFT code and VASP agreed within 0.05 eV on a centre and 1 point on a share nine times in ten, but another choice of orbitals often changes a share by 10 to 60% of itself, and typically moves a centre by 0.1 eV, or by 0.3 for an early metal's d and 0.7 for a metal's p."}, "notes": ["Our DFT code projects the states on free atoms' orbitals, made orthogonal by Löwdin's method, and our own script averages over energy, so counts and shares are approximate.", "A shell's centre is the mean energy of the middle 80% of its filled states, over all its element's atoms, and its marks are the means around their 10% and 90% points. Its count includes its share of the bonds, so a formally empty shell has one too.", "In our tests against measurement (in arXiv:1505.05245 and arXiv:2007.11150), r²SCAN put the d states of Zn and Cd 1.6 to 3.2 eV too high.", "Energies are from the valence-band top, and states are counted down to −17 eV. A shell may have gaps between its marks, so its centre is a mean and needn't be a level. Weight in a distant band can pull a mark far out, and the centre too.", "The shares of the highest filled and the lowest empty state are means over any states that are degenerate with them. Those within 0.3 eV can differ, since a flatter band nearby can outweigh that state.", "The rest of the states lies in shells that aren't named, such as most elements' outer s, or in no orbital, as between the atoms. Most metals' empty p shells aren't projected on, so their neighbours' counts and shares take in part of that weight.", "The d shell of Ho is wide enough to take in part of the neighbours' states, so its weight in the filled states can be too high.", "The remaining notes are on the crystal's structure and ground state.", "Ho is calculated as trivalent, with its 4f electrons held in the core, so their moment and levels are left out. Its PAW file is pslibrary's, regenerated with an added f projector that was set by agreement with VASP.", "The gap in r²SCAN is usually too narrow, but the 4f levels that are left out, above all Pr's and Tb's, can really lie inside a wide gap, and make the real one narrower still."], "caution": "The crystal's structure or ground state is in some doubt; see the notes after the results.", "values": {"filled_shells": {"Ho 5d": {"electrons_per_atom": 1.7, "centre_eV": null, "lower_mark_eV": null, "upper_mark_eV": -1.1}, "Zn 3d": {"electrons_per_atom": 10.0, "centre_eV": -5.94, "lower_mark_eV": -6.1, "upper_mark_eV": -5.4}, "S 3p": {"electrons_per_atom": 4.9, "centre_eV": -1.86, "lower_mark_eV": -3.7, "upper_mark_eV": -0.6}}, "shares_within_0.3_eV_of_the_valence_band_top_percent": {"S 3p": 93, "Ho 5d": 3, "Zn 3d": 2, "the rest": 2}, "shares_within_0.3_eV_of_the_conduction_band_bottom_percent": {"Ho 5d": 74, "S 3p": 7, "the rest": 19}, "shares_of_the_highest_filled_state_percent": {"S 3p": 96, "Zn 3d": 2, "Ho 5d": 1, "the rest": 1}, "shares_of_the_lowest_empty_state_percent": {"Ho 5d": 78, "S 3p": 6, "the rest": 16}}, "structure": {"cell": {"a": 13.429, "b": 7.833, "c": 6.285}, "sites": [["Ho", "4a", 0, 0, 0], ["Ho", "4c", 0.2339, 0.25, 0.4948], ["Zn", "4c", 0.4082, 0.25, 0.9113], ["S", "4c", 0.0696, 0.25, 0.7427], ["S", "4c", 0.4098, 0.25, 0.2741], ["S", "8d", 0.1681, 0.5143, 0.2448]], "relaxed_in": "r²SCAN", "starting_structure": "a calculated one from the Materials Project"}, "ground_state": {"method": "r²SCAN", "program": "our DFT code", "energy_above_hull_meV_per_atom": 16, "magnetic_order_without_4f_moments": "none"}, "notes_on_the_results": {"notes": ["Part of Ho 5d lies far down, among the s bands, which pull its lower mark down to −11.7 eV, and can pull its centre too, which comes out at −3.47 eV, so neither is given as a value.", "The remaining notes are on the crystal's structure and ground state.", "Learned potentials relaxed some other structures of this formula and put them higher, and DFT didn't calculate them, so one may still be lower."]}, "run_times": {"this_property": ["Our DFT code, r²SCAN single point with density of states (28 atoms, 48 k-points, 315-point k-mesh for the density of states): 76 s on 16 vCPUs (AMD EPYC)."]}}